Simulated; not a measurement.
{"film": "amorphous In–Ga–Zn oxide (In:Ga:Zn = 2:3:1)", "defect": "a doubly ionised oxygen vacancy", "series": "Oxygen vacancies in whole cells of amorphous In–Ga–Zn oxides, from film to film", "method": "Plane-wave PAW DFT in our DFT code, at the one k-point (¼, ¼, ¼) and at the film's own fixed lattice. r²SCAN found the structures, with the middle of a smooth cutoff at 330 eV in the searches and then at 540 eV. HSE06, DD-PBE0 and HISS are single points at those structures, at 510 eV. DD-PBE0 has 1/ε∞ = 0.282 of exact exchange, by the film's calculated ε∞, and HISS is a double range-separated hybrid. An even number of electrons was relaxed without spin, and then tested for a lower magnetic state in r²SCAN, but not in the hybrids. \"HSE06, relaxed\" has each structure converged again in HSE06. The search alone was at the k-point (½, ½, ½). A site is named by the metals about its O in the perfect film. A vacancy's site is the O's place that is left over when all O are matched to those by the least movement. The vacancy was relaxed at every O, and again with each near O halfway into it. Further starts came from a learned potential, which relaxed nine hard shakes at every O, and annealed the 16 lowest sites for 16 ps at up to 900 K. The neutral vacancy was relaxed at every O and about the lowest ionised forms, with metals drawn together, but had no anneal of its own, which may raise the level. A neutral form counts only if it keeps its electrons, though one that gives them to the conduction band may lie lower. A minimum or a hop wasn't kept if its atoms that move over 0.5 Å (16 or more, for a neutral form) form a chain across the cell, and so join their own images. A glass can relax for good when it's disturbed. So at low or limiting minima the defect was undone and the film relaxed, and any gain of over 0.05 eV was added back there, and at each minimum that is nearer to that film than to the first. That test can miss a gain, so a low site may still owe some of its depth to one. It can also find a gain that a form hadn't taken, which puts that form too high. A vacancy's O was put back in its own place and in other holes, 24 of them for the lowest sites. A minimum's chain across the cell was counted from the first film. But once the search had ended, up to two refused minima of charge +2 were tested further, if they lay over 0.05 eV under the lowest and had no chain as counted from a film that had relaxed for good. Each was kept if it stayed that low after more tests for a gain, and also after allowing for its change against plain vacancies in a cell four times as large. A gain that those tests found was also added back at any kept minimum that is nearer to its film than to every earlier one. The table's energies are r²SCAN single points at 540 eV on the search's structures. An O's lowest minimum may also be one that the search for hops came upon, and the low sites were searched hardest. The cell's lowest were relaxed again at 540 eV. A linear fit of ours, of the hybrids' energies to interatomic distances, then picked any further minima of charge +2 that a hybrid might put under the lowest, and up to three of those were converged too. One was passed over if it lay in another relaxed film, or if its own or a neighbour's undoing showed a gain in r²SCAN, or by that fit one of over half its depth in a hybrid. No value is the fit's. A formation energy has the Fermi level at the same method's conduction edge, with the atoms at rest, counts O from ½O₂ and H from ½H₂, and has Kumagai and Oba's correction for a charge's images, as the mean over the cell's converged structures at that charge. The level is the Fermi level at which the lowest forms that were found at the two charges tie, wherever they lie in the cell. It's counted from that edge, so one in the gap is negative. Lengths, charges and harmonic wavenumbers are r²SCAN's. In, Ga and Zn count as bonded to O within 2.65, 2.35 and 2.5 Å, and to H within 2.45, 2.2 and 2.25. A bond to O is broken or made if it passes that by 0.15 Å on both sides.", "film's_making": "The film is modelled by 8 cubic, periodic and stoichiometric cells of 174 atoms, with no surface and no hydrogen of their own. A learned potential cooled each from a melt, at 10 K/ps from 1,900 to 700 K, at no pressure. r²SCAN relaxed the cells to zero pressure, though a cube keeps a shear stress of about 1 GPa, and aged them: it put a vacancy (neutral, and +2) or a proton at each O, or a hydride beside each metal atom, relaxed, undid that and relaxed again, and kept any form that was over 0.04 eV lower with no O–O or metal–metal bond. A wider search can still find lower ones. A sputtered or ALD film isn't made so, and its structure may differ.", "known_errors": "In six cells of different compositions, r²SCAN's search for the ionised vacancy went on with more starts at every O, about 65% more hops and a longer anneal at 1,000 K, which lowered the lowest site in two, by 0.05 and 0.15 eV (2 and 10% of the long-range barrier). None of those cells was of lowered density. A minimum that is nearer to several relaxed films than to the first takes the greatest of their gains, which may be too much. At the search's own sites every method takes r²SCAN's gain, which the lowest has in about a third of the cells. Some of a site's depth in a hybrid may be a gain of the film's that r²SCAN lacks. The remaining tests were of defects at single sites in such films. Forms in five compositions were relaxed again in cells eight times as large, in r²SCAN at the lower cutoff and with no new search. Some bare vacancies then gave their electrons to the band, and fell by 0.4 to 1.5 eV (30% of r²SCAN's gap or more), so the small cell can hold forms that a film wouldn't. They were all three neutral ones whose filled level lay within 0.3 eV of the conduction edge, three of 13 from there to 0.7, and seven of nine at +1 within 0.6, but none of 13 deeper forms. With electrons kept at the defect, 39 levels moved by 0.05 eV (root mean square; 4% of that gap), and 81 formation energies by 0.06, but 20 others, in which more than five atoms move over 0.5 Å, by 0.18 (15%). At the same structures, 16 r²SCAN levels differed in VASP by 0.04 eV, and 40 formation energies by 0.07 (root mean squares; 3 and 5% of the gap). From each method's conduction edge, 29 levels lay on average 0.57 eV higher in r²SCAN than in the RPA with G₀W₀'s edge, and 0.40 higher in HSE06 (19 and 14% of G₀W₀'s gap). DD-PBE0's and HISS's differed from the RPA's by 2 and 5% of it (root mean squares), though their gaps are 17% wider.", "lab_check": "We found no measured thermodynamic level or formation energy of this defect in an amorphous film, so those and their trends with composition are unchecked. In crystalline ZnO, each method makes the vacancy deep, with no stable +1 charge, as is observed. Its filled level's depth there was 32% (1.0 eV) less than its absorption peak's energy in HSE06, which misses our bar of 0.8 eV, and 9 to 11% less in DD-PBE0 and HISS. With no bar set, 53 neutral vacancies' filled levels in amorphous InGaZnO₄ were compared with the mean optical depths of states in two sorts of transistor, which were put down to vacancies only by comparison with DFT. On average HSE06's were 17 and 31% too shallow, DD-PBE0's 36 and 13% too deep, and HISS's within 15%. HSE06's gap of amorphous InGaZnO₄ is 21% under measured ones, and DD-PBE0's and HISS's are 8 to 9% over.", "cell": {"name": "cell 8", "atoms": "In24 Ga36 Zn12 O102", "side_Å": 12.92, "film's_density_g/cm³": 5.81, "defects_per_cm³": "5e+20"}, "table_in_r²SCAN": {"columns": "the O that was taken out and its metals; after a plain relaxation, the O whose place is vacant, the furthest move of an atom in Å and the energy; and the energy of the lowest minimum that was found with the first O's place vacant. Energies are in eV, over the table's lowest.", "rows": ["72 In3Zn 72 0.7 2.58 2.49", "73 In2Ga 140 2.4 1.45 2.07", "74 InGaZn 74 1.4 1.62 1.62", "75 In2GaZn 112 2.7 0.48 none", "76 In2Ga 76 0.8 1.80 1.80", "77 In2Ga2 77 1.3 2.03 1.45", "78 InGa2 78 0.7 1.73 1.65", "79 In2Ga 79 0.7 1.23 0.60", "80 Ga3 96 1.5 1.56 1.36", "81 InGa2 81 0.6 2.39 2.39", "82 InGa2Zn 82 0.7 1.31 1.30", "83 Ga2Zn 83 0.7 1.61 1.61", "84 In3 84 1.1 1.52 1.52", "85 In2Ga 85 1.1 2.44 2.40", "86 Ga3 86 0.7 1.28 0.00", "87 Ga3 87 1.2 1.20 1.20", "88 In2GaZn 88 1.2 1.46 1.46", "89 In2Ga 89 0.7 2.52 2.27", "90 In2Ga 90 1.0 2.11 2.11", "91 In3 121 2.1 0.76 none", "92 InGaZn 92 0.6 1.90 0.29", "93 InGa2Zn 93 0.6 1.31 0.43", "94 InGa2Zn 94 0.6 2.27 2.27", "95 In2Zn2 95 1.0 1.60 1.60", "96 In2Ga2 96 0.5 1.39 1.39", "97 InGaZn 97 0.8 2.05 1.90", "98 In2Ga 98 0.7 3.29 3.27", "99 In2Ga 99 0.8 1.95 1.95", "100 InGaZn 100 0.7 1.01 0.82", "101 InGa3 107 2.1 1.05 2.06", "102 InGa2 102 1.0 0.30 0.21", "103 InGa2Zn 103 1.0 0.83 0.83", "104 Ga3 104 1.0 1.85 1.78", "105 In2GaZn 105 1.4 2.48 2.48", "106 InGa2 106 0.8 2.82 2.81", "107 InGaZn 107 0.9 1.78 0.30", "108 Ga3 108 1.3 3.05 3.05", "109 InGa2 109 0.7 3.47 3.12", "110 Ga2Zn 110 0.9 1.19 1.14", "111 In3Ga 107 2.8 1.79 none", "112 In2Ga2 112 1.0 0.48 0.47", "113 InGa2 113 0.8 0.76 0.66", "114 InGaZn 114 1.4 1.35 1.32", "115 InGa2 115 1.5 0.63 0.31", "116 InGa2Zn 116 0.9 0.88 0.88", "117 In2Ga2 117 1.1 2.19 1.93", "118 GaZn2 118 1.2 0.76 0.54", "119 InGaZn 121 2.2 1.42 1.28", "120 InGa2Zn 120 0.7 2.03 2.03", "121 In2GaZn 121 0.5 0.97 0.49", "122 In3 122 0.8 0.86 0.86", "123 InGa2 112 1.8 0.78 0.86", "124 In2GaZn 124 1.2 2.88 2.83", "125 InGa2 125 0.6 2.90 2.77", "126 In3Zn 126 1.1 1.28 1.28", "127 Ga2Zn 107 2.2 1.56 3.09", "128 InGaZn 128 0.9 2.20 1.63", "129 In3Ga 129 0.8 1.80 1.55", "130 Ga3 130 1.1 0.96 0.47", "131 InGaZn 131 1.0 0.90 0.81", "132 InGa2 132 1.6 2.09 1.65", "133 In2Ga 112 1.5 0.47 0.93", "134 InGa2 134 0.6 2.45 2.45", "135 InGa2 135 0.7 1.19 1.17", "136 InGa2 136 0.6 2.55 2.55", "137 In2Ga2 137 1.0 1.70 1.70", "138 Ga2Zn 138 1.2 2.40 2.40", "139 In3Ga 79 2.2 1.23 1.84", "140 In2GaZn 140 0.8 1.40 1.40", "141 InGaZn 141 0.9 2.57 0.85", "142 In2Ga2 142 0.5 1.75 1.75", "143 InGa2 143 0.6 2.70 1.66", "144 InGa2Zn 144 1.1 1.28 1.28", "145 In2Ga 145 0.8 2.57 2.18", "146 InGaZn2 146 0.9 1.55 0.83", "147 In3Ga 102 1.7 0.30 0.59", "148 Ga3 148 1.3 1.29 0.21", "149 In2Ga2 149 0.8 1.95 1.48", "150 InGa3 93 2.0 1.58 none", "151 In2Ga 151 1.0 2.64 2.23", "152 InGa2 152 0.7 1.63 1.43", "153 InGa2 153 1.5 2.42 2.42", "154 In2Zn 154 0.7 1.17 0.64", "155 Ga3 155 1.1 0.93 0.71", "156 In2Ga2 156 0.6 1.41 1.38", "157 In2Ga2 157 0.8 2.21 2.09", "158 Ga2Zn 158 1.1 1.32 1.32", "159 InZn2 159 0.8 1.06 0.50", "160 InGa2 160 1.1 1.73 1.69", "161 Ga3 161 1.4 2.20 1.37", "162 In2GaZn 162 0.8 1.47 0.42", "163 In2GaZn 122 2.2 0.86 1.27", "164 In2Ga 164 1.2 0.75 0.75", "165 Ga2Zn2 165 1.2 2.16 2.16", "166 InGa3 166 0.5 1.78 1.31", "167 InGa2 112 2.4 0.48 1.55", "168 Ga2Zn2 168 1.0 1.41 1.41", "169 GaZn2 159 2.9 0.78 none", "170 InGaZn 170 1.0 2.43 2.30", "171 In2Ga 171 1.0 0.86 0.61", "172 In2GaZn 172 0.8 1.90 1.88", "173 InGa2Zn 173 0.8 0.63 0.34"], "after_a_plain_relaxation": {"mean_eV": 1.62, "standard_deviation_eV": 0.71, "mean_by_metals_eV": {"In3": "1.05 at 3 sites", "In3Ga": "1.28 at 4 sites", "InGa2Zn": "1.32 at 8 sites", "InGa3": "1.47 at 3 sites", "In2GaZn": "1.55 at 9 sites", "Ga3": "1.59 at 9 sites", "Ga2Zn": "1.62 at 5 sites", "In2Ga2": "1.68 at 9 sites", "InGaZn": "1.75 at 11 sites", "InGa2": "1.83 at 18 sites", "In2Ga": "1.85 at 13 sites"}}}, "cell's_gap_eV": {"r²SCAN": 1.4, "HSE06": 2.5, "DD-PBE0": 3.52, "HISS": 3.47, "HSE06, relaxed": 2.58}, "lowest_at_charge_+2": [{"site": "O 86 (Ga3)", "its_metals_in_the_perfect_film_(and_how_many_O_each_has)": "Ga at 1.85 Å (5 O), Ga at 1.87 Å (5 O), Ga at 1.94 Å (5 O)", "film's_change": {"furthest_move": "O by 2.23 Å", "move_over_0.5_Å": "6 O, 2 Ga and 1 In", "bonds_broken": "4 In–O, 4 Ga–O and 1 Zn–O", "bonds_made": "4 In–O, 5 Ga–O and 2 Zn–O"}, "atoms_within_3.5_Å_xyz": "O -0.30 0.61 1.69; Ga -1.86 0.78 0.60; Ga 1.46 -0.09 1.79; O -2.16 0.47 -1.19; O 0.71 0.80 -2.47; O 2.21 -1.50 0.83; Ga 1.33 2.14 -1.42; O 0.19 2.92 -0.27; O 2.65 0.94 -0.93; Ga -1.81 -0.97 -2.25; O -2.66 -0.72 1.31; Ga 2.27 -0.46 -2.31; O -1.46 -2.59 -1.38; O -0.41 -2.65 1.92; O 1.08 -1.95 -2.59; O 2.55 1.36 1.92", "formation_energy_eV": {"r²SCAN": 2.03, "HSE06": 2.19, "DD-PBE0": 3.06, "HISS": 3.09, "HSE06, relaxed": 2.29}, "notes": ["Here or in a minimum beside it the film itself has relaxed for good, for which 0.09 eV, from the search, was added to every method's energy."]}, {"site": "O 86 (Ga3)", "its_metals_in_the_perfect_film_(and_how_many_O_each_has)": "Ga at 1.85 Å (5 O), Ga at 1.87 Å (5 O), Ga at 1.94 Å (5 O)", "film's_change": {"furthest_move": "O by 2.31 Å", "move_over_0.5_Å": "9 O, 3 Ga, 2 In and 1 Zn", "bonds_broken": "3 In–O, 4 Ga–O and 3 Zn–O", "bonds_made": "3 In–O, 4 Ga–O and 3 Zn–O"}, "atoms_within_3.5_Å_xyz": "O -0.29 0.52 1.57; Ga -1.78 0.73 0.39; O -1.56 0.44 -1.42; Ga 1.47 -0.15 1.70; Ga -0.86 -1.03 -2.31; O 2.11 -1.55 0.68; O 0.13 2.91 -0.34; O 2.58 0.99 -1.01; Ga 1.27 2.18 -1.55; O -2.69 -0.73 1.08; O 0.85 0.88 -2.77; O 0.90 -1.77 -2.34; O -0.49 -2.67 1.83; O -1.56 -2.55 -1.47; Ga 2.32 -0.39 -2.43; O 2.49 1.34 1.86", "formation_energy_eV": {"r²SCAN": 2.05, "HSE06": 2.19, "DD-PBE0": 3.05, "HISS": 3.03, "HSE06, relaxed": 2.29}, "notes": ["Here or in a minimum beside it the film itself has relaxed for good, for which 0.09 eV, from the search, was added to every method's energy."]}, {"site": "O 86 (Ga3)", "its_metals_in_the_perfect_film_(and_how_many_O_each_has)": "Ga at 1.85 Å (5 O), Ga at 1.87 Å (5 O), Ga at 1.94 Å (5 O)", "film's_change": {"furthest_move": "O by 2.19 Å", "move_over_0.5_Å": "7 O, 2 In, 2 Ga and 1 Zn", "bonds_broken": "4 In–O, 4 Ga–O and 3 Zn–O", "bonds_made": "4 In–O, 4 Ga–O and 3 Zn–O"}, "atoms_within_3.5_Å_xyz": "O -0.28 0.56 1.72; Ga -1.76 0.76 0.51; O -1.67 0.45 -1.27; Ga 1.49 -0.11 1.80; Ga -0.89 -0.95 -2.17; O 2.17 -1.51 0.78; O 0.80 0.85 -2.58; Ga 1.32 2.19 -1.43; O 0.17 2.92 -0.24; O 2.64 0.99 -0.93; O 0.87 -1.77 -2.22; O -2.65 -0.68 1.26; Ga 2.30 -0.40 -2.30; O -0.46 -2.65 1.90; O -1.58 -2.54 -1.39; O 2.56 1.35 1.94", "formation_energy_eV": {"r²SCAN": 2.13, "HSE06": 2.33, "DD-PBE0": 3.21, "HISS": 3.27, "HSE06, relaxed": 2.43}, "notes": ["Here or in a minimum beside it the film itself has relaxed for good, for which 0.09 eV, from the search, was added to every method's energy."]}, {"site": "O 102 (InGa2)", "its_metals_in_the_perfect_film_(and_how_many_O_each_has)": "Ga at 1.91 Å (5 O), Ga at 1.92 Å (5 O), In at 2.11 Å (5 O)", "film's_change": {"furthest_move": "O by 1.55 Å", "move_over_0.5_Å": "12 O, 2 In and 4 Ga", "bonds_broken": "2 In–O, 6 Ga–O and 1 Zn–O", "bonds_made": "4 In–O, 4 Ga–O and 2 Zn–O"}, "formation_energy_eV": {"r²SCAN": 2.24}, "notes": ["Here or in a minimum beside it the film itself has relaxed for good, for which 0.33 eV, from the search, was added to every method's energy."]}, {"site": "O 148 (Ga3)", "its_metals_in_the_perfect_film_(and_how_many_O_each_has)": "Ga at 1.86 Å (4 O), Ga at 1.88 Å (4 O), Ga at 1.90 Å (5 O)", "film's_change": {"furthest_move": "O by 1.78 Å", "move_over_0.5_Å": "17 O, 2 In, 2 Zn and 5 Ga", "bonds_broken": "3 In–O, 6 Ga–O and 3 Zn–O", "bonds_made": "2 In–O, 6 Ga–O and 6 Zn–O"}, "atoms_within_3.5_Å_xyz": "Ga -1.32 1.06 0.06; O -0.57 0.32 1.63; O -1.17 -0.17 -1.31; Ga -0.26 -1.77 -1.42; Ga 1.12 0.06 2.24; O -0.43 2.34 -1.07; O 1.86 -1.42 1.45; O 1.38 -2.36 -0.80; Ga -1.77 -1.08 2.15; O -0.81 -2.58 1.44; O 2.99 0.25 -0.79; O -3.05 -0.73 0.79; O 2.46 1.36 1.91; O -2.48 2.16 0.90; Ga 1.01 -3.12 1.08; Ga 3.22 -1.33 0.23", "formation_energy_eV": {"r²SCAN": 2.24, "HSE06": 2.18, "DD-PBE0": 2.98, "HISS": 2.81, "HSE06, relaxed": 2.29}}], "lowest_at_charge_0,_from_222_starts": [{"site": "O 133 (In2Ga)", "trapped_electrons": {"of_the_highest_filled_level": "In with 4 O has 21% (and gains 0.62 e), In with 4 O has 17% (and gains 0.47 e)", "closest_of_those_metals": "In–In at 2.82 Å, against 3.48 in the perfect film"}, "film's_change": {"furthest_move": "In by 0.49 Å"}, "atoms_within_3.5_Å_xyz": "In 1.69 0.35 0.52; In 0.16 -1.98 0.09; O -1.97 -1.01 0.72; Ga -1.45 0.36 1.94; O 0.33 0.12 2.47; O 2.14 0.99 -1.57; O -1.55 2.13 1.30; Zn -1.32 2.20 -1.52; O 0.77 -1.47 -2.51; O 1.44 2.25 1.49; Ga 1.04 0.32 -2.94; O -0.51 1.24 -3.00; In -3.09 -0.80 -1.07; Ga -0.02 3.29 1.12", "formation_energy_eV": {"r²SCAN": 2.58, "HSE06": 2.31, "DD-PBE0": 2.36, "HISS": 2.63, "HSE06, relaxed": 2.32}}, {"site": "O 171 (In2Ga)", "trapped_electrons": {"of_the_highest_filled_level": "In with 4 O has 22% (and gains 0.63 e), In with 4 O has 16% (and gains 0.51 e)", "closest_of_those_metals": "In–In at 2.74 Å, against 3.45 in the perfect film"}, "film's_change": {"furthest_move": "In by 0.71 Å", "move_over_0.5_Å": "1 In and 2 O", "bonds_broken": "1 In–O", "bonds_made": "1 Ga–O"}, "atoms_within_3.5_Å_xyz": "In 0.79 -0.55 -1.12; In -1.50 0.94 -1.03; Ga 1.44 1.01 1.42; O -0.26 0.95 2.13; O 0.41 -2.30 0.27; O 2.51 0.05 0.21; O 1.09 2.48 0.31; O -2.88 0.39 0.96; O 1.52 1.17 -2.41; O -1.87 2.65 0.15; Ga 0.43 -2.46 2.08; O 0.58 -2.19 -2.33; O 2.00 -1.46 2.46; Ga -2.13 1.91 2.00", "formation_energy_eV": {"r²SCAN": 2.75, "HSE06": 2.53, "DD-PBE0": 2.61, "HISS": 3.0, "HSE06, relaxed": 2.48}, "notes": ["Here or in a minimum beside it the film itself has relaxed for good, for which 0.07 eV, from the search, was added to every method's energy."]}], "level_(+2/0)_from_the_conduction_edge_eV": {"r²SCAN": 0.27, "HSE06": 0.07, "DD-PBE0": -0.31, "HISS": -0.09, "HSE06, relaxed": 0.02}, "methods_agree_on_its_sign": false, "notes": ["The defect was undone at 37 minima of charge +2, and gains of up to 0.90 eV were added back at 22 of all 601.", "In the search's r²SCAN a refused minimum lay 0.13 eV (11% of the long-range barrier) under the lowest site, in a film that had relaxed for good, with the gain that was then known added back. It wasn't kept, as its own or a neighbouring minimum's test found a still lower film, though it may not have taken all that gain."], "run_times": ["rough r²SCAN relaxations of a search, in our DFT code, 128 runs (173 to 174 atoms): 47 to 4,475 s each on 4 vCPUs (AMD EPYC, Intel Xeon).", "relaxations with a learned potential, and not DFT, 2 runs (173 atoms): 118 to 120 s each on one shared H100.", "anneals by molecular dynamics, and relaxations with a learned potential, and not DFT, 2 runs (173 atoms): 347 to 407 s each on one shared H100.", "r²SCAN single points at the search's sites, with the search for lower states, in our DFT code, 7 runs (173 atoms): 92 to 125 s each on one H100.", "r²SCAN relaxation and single point, in our DFT code, 10 runs (173 to 174 atoms): 225 to 906 s each on 8 vCPUs (AMD EPYC, Intel Xeon).", "single points in HSE06, DD-PBE0, HISS, with the search for lower states, in our DFT code, 2 runs (173 atoms): 1,018 to 1,318 s each on 16 vCPUs (Intel Xeon).", "HSE06 relaxation and single point, in our DFT code, 2 runs (173 atoms): 552 to 641 s each on 16 vCPUs (AMD EPYC, Intel Xeon).", "single points in HSE06, DD-PBE0, HISS, with the search for lower states, in our DFT code, 17 runs (173 to 174 atoms): 41 to 70 s each on one H100.", "HSE06 relaxation and single point, in our DFT code, 8 runs (173 to 174 atoms): 23 to 30 s each on one H100.", "single points in r²SCAN, HSE06, DD-PBE0, HISS, with the search for lower states, in our DFT code (174 atoms): 132 s on one H100.", "single points in HSE06, with the search for lower states, in our DFT code (174 atoms): 39 s on one H100.", "the whole cell's rough r²SCAN force constants, by finite differences, in our DFT code, 15 runs (173 atoms): 143 to 193 s each on one H100.", "r²SCAN saddle search and single point, in our DFT code, 9 runs (173 atoms): 239 to 1,021 s each on 8 vCPUs (AMD EPYC, Intel Xeon).", "HSE06 saddle search and single point, in our DFT code, 8 runs (173 atoms): 31 to 106 s each on one H100.", "the molecule O₂ in each method, in our DFT code (2 atoms): 42 s on one H200."]}